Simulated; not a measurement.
{"formula": "NaTlCd2Cl6", "space_group": "C2/c", "property": "electric field gradients and quadrupole couplings", "method": {"name": "r²SCAN+rVV10", "program": "dft", "known_error": "In our tests on 74 crystals, 83 quadrupole couplings of various elements lay typically 10% from the measured ones, and within 25% four times in five, though small ones can be far off."}, "notes": ["The gradients are for atoms at rest. Vzz is the tensor's principal value of largest size. A coupling is the size of eQVzz/h, for the isotope's tabulated quadrupole moment Q (Stone, IAEA, INDC(NDS)-0833, 2021). A site's number counts its element's sites in the structure's order.", "Spin–orbit coupling is left out, which can move the gradients at and beside Tl. In our tests it moved some heavy elements' by next to nothing, and Bi's in Bi₂Se₃ by over half.", "We haven't compared a gradient at Tl with measurement, so the known error doesn't cover it.", "The remaining notes are on the crystal's structure and ground state.", "Without spin–orbit coupling, the gap in r²SCAN+rVV10 of a halide of Tl or Pb is typically about 10% too narrow.", "With spin–orbit coupling a gap in r²SCAN+rVV10 is usually too narrow, so it needn't be nearer the real one than the gap without."], "caution": "Some of these results are doubtful; see the notes after them.", "values": {"sites": {"Na": {"Vzz_1e21_V_per_m2": -0.36, "asymmetry": 0.06, "isotope": "23Na", "quadrupole_coupling_size_MHz": 0.903, "highest_NQR_line_MHz": 0.452}, "Tl": {"Vzz_1e21_V_per_m2": -5.91, "asymmetry": 0.24}, "Cd": {"Vzz_1e21_V_per_m2": -7.2, "asymmetry": 0.61}, "Cl1": {"Vzz_1e21_V_per_m2": 10.3, "asymmetry": 0.34, "Vzz_axis": "towards a neighbouring Cd", "isotope": "35Cl", "quadrupole_coupling_size_MHz": 20.3, "highest_NQR_line_MHz": 10.4}, "Cl2": {"Vzz_1e21_V_per_m2": -8.91, "asymmetry": 0.83, "Vzz_axis": "at 85° to its shortest bond (to Cd)", "isotope": "35Cl", "quadrupole_coupling_size_MHz": 17.6, "highest_NQR_line_MHz": 9.76}, "Cl3": {"Vzz_1e21_V_per_m2": 11.6, "asymmetry": 0.24, "Vzz_axis": "at 14° to its shortest bond (to Cd)", "isotope": "35Cl", "quadrupole_coupling_size_MHz": 23.0, "highest_NQR_line_MHz": 11.6}}}, "structure": {"cell": {"a": 15.274, "b": 11.121, "c": 7.026, "beta": 106.89}, "sites": [["Na", "4e", 0, 0.1268, 0.25], ["Tl", "4e", 0, 0.5164, 0.25], ["Cd", "8f", 0.1668, 0.1603, 0.8205], ["Cl", "8f", 0.0818, 0.2891, 0.541], ["Cl", "8f", 0.1633, 0.3441, 0.0742], ["Cl", "8f", 0.119, 0.0249, 0.0612]], "relaxed_in": "r²SCAN+rVV10", "starting_structure": "a calculated one from the Alexandria database"}, "ground_state": {"method": "r²SCAN+rVV10", "program": "dft", "energy_above_hull_meV_per_atom": 94, "magnetic_order": "none"}, "notes_on_the_results": {"notes": ["By Löwdin's projections, Cl1's p orbital along the axis of Vzz holds 1.78 electrons, and the two across it 1.92 each on average; Cl2's p orbital along the axis of Vzz holds 1.95 electrons, and the two across it 1.84 each on average; Cl3's p orbital along the axis of Vzz holds 1.82 electrons, and the two across it 1.95 each on average. These counts move charge from anions to cations, so they compare only between sites with like neighbours, and to about 0.03 electron. In our tests an imbalance of under 0.2 electron followed the gradient poorly.", "Where the asymmetry is near 1, Vzz's sign and axis say little.", "The remaining notes are on the crystal's structure and ground state.", "The crystal's relaxation moved far from the starting structure."]}, "run_times": {"this_property": ["r²SCAN+rVV10 single point with electric field gradients (20 atoms, 75 k-points): 28 s on 16 vCPUs (Intel Xeon).", "r²SCAN+rVV10 single point (20 atoms, 75 k-points): 39 s on 16 vCPUs (Intel Xeon).", "Together these used 18 vCPU-minutes."]}}